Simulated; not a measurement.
{"formula": "Na3Li2Br3Cl2", "space_group": "I4/mmm", "property": "spin–orbit splittings at the band edges", "method": {"name": "r²SCAN with spin–orbit coupling", "program": "dft", "known_error": "In our tests on 11 semiconductors with no atom heavier than tellurium, r²SCAN's split-off energies were typically 5% under the measured ones (in Carrier and Wei, arXiv:cond-mat/0403409), while its gaps are usually too narrow, and its spin splittings have had only one test against measurement (Sakano et al., arXiv:1205.3005)."}, "notes": ["The bands, and so the gap, were made self-consistent with spin–orbit coupling, with no atom moved.", "The crystal has an inversion, which with time reversal keeps every level twofold, so no band's spins are split.", "The remaining notes are on the crystal's structure and ground state.", "The gap of a halide in r²SCAN+rVV10 is typically 25 to 35% too narrow, by our tests."], "values": {"r²SCAN_gap_without_the_coupling_eV": 5.07, "r²SCAN_gap_with_the_coupling_eV": 4.91, "valence_top_at": "Γ", "conduction_bottom_at": "Γ", "valence_spin_splitting_meV": 0, "valence_spin_splitting_coefficient_α_eV_Å": 0, "conduction_spin_splitting_meV": 0, "conduction_spin_splitting_coefficient_α_eV_Å": 0}, "structure": {"cell": {"a": 4.218, "c": 26.703}, "sites": [["Na", "2a", 0, 0, 0], ["Na", "4e", 0, 0, 0.3928], ["Li", "4d", 0, 0.5, 0.25], ["Br", "2b", 0, 0, 0.5], ["Br", "4e", 0, 0, 0.1124], ["Cl", "4e", 0, 0, 0.288]], "relaxed_in": "r²SCAN+rVV10", "starting_structure": "a calculated one from the Alexandria database"}, "ground_state": {"method": "r²SCAN+rVV10", "program": "dft", "energy_above_hull_meV_per_atom": 50, "magnetic_order": "none"}, "notes_on_the_results": {"notes": ["Without the coupling, neither edge is a threefold level that lies clear of the other bands, so no split-off energy is given."]}, "run_times": {"this_property": ["r²SCAN single point, 2 runs (10 atoms): 8 s (49 k-points) and 13 s (243 k-points) on 4 vCPUs (Intel Xeon).", "r²SCAN single point with band energies, 2 runs (10 atoms, 49 k-points): 7 s (bands at 3 k-points) and 11 s (bands at 33 k-points) on 4 vCPUs (Intel Xeon).", "r²SCAN+SOC single point with band energies (10 atoms, 49 k-points, with a search for the band edges over many further k-points): 8 s on 16 vCPUs (Intel Xeon).", "Together these used 4.7 vCPU-minutes."]}}